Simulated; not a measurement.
{"formula": "CuFeS2", "space_group": "I-42d", "property": "piezoelectric response", "method": {"name": "r²SCAN, from the Berry phases and stresses of strained cells, the Born charges and the vibrations at Γ, at 0 K, with those charges from Berry phases, and with the electronic permittivity in HSE06, in its magnetic order and averaged over that order's domains", "program": "dft", "known_error": "In our tests of r²SCAN on three crystals like wurtzite, d₃₃ was 2 to 20% from the measured one, and a soft crystal's coefficients, or those whose electrons' and atoms' parts largely cancel, can be much further off; none of those tests was on a magnet."}, "notes": ["Perturbation theory here doesn't take r²SCAN with spin, so the electronic permittivity, on which k² and g rest in part, is HSE06's. In our tests HSE06's electronic permittivity was 5% below the measured one in MnO, and 7 to 25% below PBEsol+U's in four oxides.", "The coefficients are the independent ones of one structural domain, in Voigt's notation, with x along a and y in the plane of a and b. e is for a held strain, and d for a free crystal.", "The remaining notes are on the crystal's structure and ground state.", "r²SCAN's large moments can open a gap in a chalcogenide or pnictide of Fe, Co or Ni that is really a metal, as FeSe is, though a real gap may also be over twice as wide.", "r²SCAN can choose the wrong magnetic order, or give one to a crystal that really has none."], "caution": "Some of these results are doubtful; see the notes after them.", "structure": {"cell": {"a": 5.262, "c": 10.398}, "sites": [["Cu", "4a", 0, 0, 0], ["Fe", "4b", 0, 0, 0.5], ["S", "8d", 0.2548, 0.25, 0.125]], "relaxed_in": "r²SCAN", "starting_structure": "a measured one from the Crystallography Open Database"}, "values": {"largest_longitudinal_e_C_per_m2": 0.01, "largest_longitudinal_d_pC_per_N": 0.2, "largest_shear_d_pC_per_N": 2.5, "size_of_hydrostatic_d_pC_per_N": 0.0, "largest_longitudinal_g_mV_m_per_N": 1.3, "largest_thickness_coupling_k2_percent": 0.0, "largest_shear_thickness_coupling_k2_percent": 0.0, "largest_clamped_film_e31f_C_per_m2": 0.09, "largest_harvesting_figure_GPa": 0.1, "e_C_per_m2": {"e14": -0.03, "e36": 0.09}, "d_pC_per_N": {"d14": -0.9, "d36": 2.5}, "elastic_constants_GPa": {"C11": 110, "C12": 71.1, "C13": 71.6, "C33": 105, "C44": 34.6, "C66": 34.8}}, "ground_state": {"method": "r²SCAN", "program": "dft", "energy_above_hull_meV_per_atom": 0, "magnetic_order": "antiferromagnetic"}, "notes_on_the_results": {"notes": ["The longitudinal e is largest in size along (x, y, z) = (0.58, 0.58, 0.58), at +0.01 C/m². Of that, −1.03 comes from the electrons with the atoms held, and +1.04 from the atoms' shifts.", "A plate's most nearly longitudinal thickness vibration has a coupling k² of under 0.1%, however the plate is cut. A shear thickness vibration's k² is under 0.1% in any cut.", "In a film that its substrate holds in the plane, the transverse coefficient e₃₁,f, which is the charge on its faces for a stretch in the plane, is up to 0.09 C/m² in size, with the film's normal along c. With that normal, e₃₁,f is −0.09 C/m² for a stretch along (x, y, z) = (0.71, −0.71, 0.00), against +0.09 for one across that. Of the −0.09, +0.88 comes from the electrons with the atoms held, and −0.97 from the atoms' shifts, to which the vibration at 361 cm⁻¹ (73% S and 27% Fe, by kinetic energy) gives −0.62. The harvesting figure e₃₁,f²/ε is up to 0.1 GPa, with the normal along c, where the film's relative permittivity is 13.1.", "In size, the largest longitudinal d is 0.2 pC/N, along (x, y, z) = (0.58, 0.58, 0.58). The largest voltage coefficient g of a plate with electrodes on its faces, which is d over the free crystal's permittivity, both along its normal, is 1.3 mV m/N, along (x, y, z) = (0.58, 0.58, 0.58). The largest shear coefficient of any cut is 2.5 pC/N in size, with the field along c, and the shear in the plane normal to the field. The crystal isn't polar, so an equal pressure on all sides gives no polarisation.", "No total e here reaches 0.1 C/m², and two programs' values can differ by 0.02 C/m², so e and the figures that follow from it are rough.", "For comparison, the crystal was relaxed again and calculated wholly in PBEsol, with a U of 3.5 eV on Fe. Its volume there is 1.3% smaller. That gives a largest longitudinal e of 0.16 C/m² and d of 2.6 pC/N. That relaxation, and any run in PBEsol with phonons or Berry phases, count in this record's times, but not in its values."]}, "run_times": {"this_property": ["r²SCAN finite-difference Γ-point phonons with their ground state (8 atoms, 245 k-points, spin-polarised): 11 min on 16 vCPUs (AMD EPYC).", "r²SCAN single point with Berry-phase polarisation, 20 runs (8 atoms, spin-polarised): from 55 s (7×7×7 k-mesh) to 2.9 min (9×9×9 k-mesh) on 16 vCPUs (AMD EPYC), summing to 34 min.", "HSE06 single point (8 atoms, 4×4×4 k-mesh, spin-polarised): 42 s on 16 vCPUs (AMD EPYC).", "HSE06 DFPT permittivity and Born charges with their ground state (8 atoms, 4×4×4 k-mesh, 4×4×4 k-mesh for the field's response in a reduced basis, 8×8×8 k-mesh for the sum of the electric susceptibility, 3×3×3 k-mesh for the exact exchange in that response, spin-polarised): 28 min on 32 vCPUs (AMD EPYC).", "PBEsol+U single point, 2 runs (8 atoms, spin-polarised): 15 s (75 k-points) and 35 s (256 k-points) on 4 vCPUs (Intel Xeon 6975P-C).", "PBEsol+U relaxation (8 atoms, 128 k-points, spin-polarised, 5 steps): 20 s on 4 vCPUs (AMD EPYC 9R45).", "PBEsol+U relaxation (8 atoms, 245 k-points, spin-polarised, 2 steps): 10 s on 16 vCPUs (AMD EPYC).", "PBEsol+U single point with band energies, 3 runs (8 atoms, 245 k-points, spin-polarised): from 15 s (bands at 30 k-points) to 44 s (bands at 249 k-points) on 4 vCPUs (AMD EPYC), summing to 80 s.", "PBEsol+U DFPT Γ-point phonons, permittivity and Born charges with their ground state (8 atoms, 245 k-points, 384-point k-mesh for the field's response in a reduced basis, 2,240-point k-mesh for the sum of the electric susceptibility, spin-polarised): 9.5 min on 16 vCPUs (AMD EPYC).", "PBEsol+U single point with Berry-phase polarisation, 7 runs (8 atoms, 9×9×9 k-mesh, spin-polarised): 72 s to 2.5 min each on 16 vCPUs (AMD EPYC), summing to 13 min.", "Together these used 33 vCPU-hours."]}}